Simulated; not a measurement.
{"material": "amorphous Sn₇₉Si₁₃Zn₈ oxide", "nominal_atomic_percent": {"O": 65.75, "Si": 4.45, "Sn": 27.05, "Zn": 2.74}, "how_its_cells_were_made": "The learned potential PET-MAD-S 1.6 cooled 6 melts of about 100 atoms (starting temperature 3200 to 3600 K) at 71 to 80 K/ps, with its pressure corrected to DFT's, to 45% of their starting temperature, and then to 300 K in a few ps. VASP, in r²SCAN+rVV10 without spin, then relaxed each glass's atoms and volume at 0 K. Springs kept the hot anions from pairing. So fast a quench leaves more disorder than a real glass has, and the composition may really crystallise or unmix.", "cell": "Number 1 of 6. One cell's values scatter about the glass's.", "atoms_in_the_cell": {"O": 65, "Si": 4, "Sn": 27, "Zn": 3}, "structure": {"method": "A learned potential's quench, last relaxed in r²SCAN+rVV10 by our DFT code.", "cubic_cell_side_angstrom": 10.697, "positions_angstrom": {"O": [[5.78, 8.89, 0.48], [7.12, 4.44, 8.04], [5.74, 1.43, 3.47], [10.33, 2.69, 7.84], [3.79, 9.83, 2.44], [9.58, 2.44, 5.25], [2.98, 5.18, 2.51], [7.84, 6.91, 7.3], [4.78, 5.32, 0.35], [3.25, 3.24, 0.91], [5.35, 4.17, 6.32], [7.52, 4.1, 0.77], [9.95, 2.72, 0.52], [0.85, 4.59, 0.89], [0.7, 2.83, 3.21], [9.17, 5.07, 2.64], [8.76, 9.28, 0.24], [3.36, 2.95, 4.07], [4.28, 0.97, 0.38], [7.2, 9.41, 6.31], [9.76, 0.53, 9.49], [4.37, 9.1, 7.04], [8.95, 8.36, 2.83], [5.48, 3.2, 9.55], [4.32, 7.33, 1.94], [8.34, 2.03, 2.65], [0.96, 3.92, 6.02], [3.19, 4.19, 8.84], [0.86, 5.94, 3.61], [2.06, 0.89, 2.07], [1.72, 8.24, 5.56], [2.7, 6.92, 7.91], [10.17, 0.27, 1.89], [3.82, 8.18, 4.29], [10.44, 6.93, 0.92], [5.71, 6.86, 9.19], [7.59, 6.55, 4.42], [6.23, 8.78, 3.27], [8.13, 0.04, 4.13], [5.33, 4.14, 2.62], [6.89, 9.55, 8.83], [3.73, 9.27, 9.92], [10.54, 7.95, 8.13], [9.66, 7.96, 5.35], [8.64, 5.74, 9.81], [5.47, 6.84, 6.24], [2.44, 6.93, 10.7], [4.98, 1.68, 6.15], [0.45, 5.27, 8.6], [4.79, 0.91, 8.53], [7.07, 4.03, 4.47], [9.23, 4.81, 6.45], [7.14, 0.06, 1.65], [2.9, 5.47, 5.66], [2.49, 1.83, 7.72], [0.36, 10.4, 4.56], [9.85, 0.02, 7.0], [1.74, 1.52, 10.19], [1.66, 10.1, 7.61], [7.28, 1.12, 9.92], [7.0, 6.57, 1.35], [3.13, 0.17, 4.91], [1.36, 8.45, 2.43], [7.59, 1.75, 7.13], [1.07, 9.45, 10.59]], "Si": [[7.22, 0.89, 3.06], [10.11, 3.39, 6.4], [4.65, 8.51, 2.95], [4.11, 4.46, 1.57]], "Sn": [[7.05, 5.38, 6.12], [7.41, 8.5, 1.49], [2.07, 9.47, 3.99], [3.52, 7.4, 6.14], [7.19, 5.06, 2.68], [0.17, 9.1, 6.48], [0.66, 1.06, 8.35], [9.53, 6.2, 8.07], [1.88, 4.32, 4.22], [8.23, 0.23, 8.12], [5.99, 2.7, 7.67], [6.57, 5.02, 9.91], [3.57, 2.43, 9.62], [5.65, 10.59, 10.11], [5.26, 3.07, 4.64], [6.22, 8.17, 7.56], [2.07, 5.0, 7.53], [1.19, 2.6, 1.24], [10.4, 8.94, 1.31], [9.54, 4.81, 0.68], [3.59, 0.31, 6.88], [2.69, 10.37, 0.59], [10.01, 1.26, 3.76], [4.39, 7.39, 10.63], [8.79, 1.03, 0.57], [1.53, 6.39, 1.7], [7.92, 8.69, 4.64]], "Zn": [[1.55, 7.98, 9.21], [9.73, 6.5, 3.93], [3.67, 1.14, 3.22]]}}, "density": {"method": "The volume that VASP's r²SCAN+rVV10 gave after the learned potential's quench.", "known_error": "It was 4% from the measured density (root mean square) in 45 oxide glasses and dense films.", "g_per_cm3": 6.18}, "thermal_conductivity": {"method": "Calculated by the harmonic theory of Allen and Feldman, in r²SCAN+rVV10 without spin, by our plane-wave PAW DFT code. That relaxed the cell's atoms again at its volume, to 0.003 eV/Å, and found its force constants by perturbation theory, at 500 eV and Γ. They were interpolated to 4×4×4 wavevectors, with the long-ranged forces of the Born charges. A mode's diffusivity sums its couplings to the others by the heat flux, and we gave that sum's delta function a Gaussian's standard deviation of 1.2 meV, which is four spacings of the lower half of the modes. The modes have Bose–Einstein statistics, and the structure is frozen at every temperature. Anharmonicity, the long free paths of sound waves, any electrons' heat and a film's interfaces are left out.", "known_error": "It usually reads low, and it failed its check on films. For about 55 bulk oxide glasses at room temperature, it gave a median 0.8 of the measured value, and 0.65 to 1.1 for eight in ten. About a quarter of those were measured as diffusivities, which we multiplied by our own heat capacities. For 19 oxide and nitride films the median was 0.8 too, but that range was 0.5 to 1.6, and it predicted the changes between one laboratory's films no better than assuming none. In–Zn and In–Ga–Zn oxides read 0.45 to 0.75, and no oxide of Hf or Zr could be checked. Other temperatures are nearly unchecked, and the cold values can be much lower still, as Si₃N₄'s was at 100 K.", "at_300_k_w_per_m_k": 0.772, "along_x_y_and_z_at_300_k_w_per_m_k": [0.871, 0.744, 0.702], "by_temperature_w_per_m_k": {"100 K": 0.407, "150 K": 0.55, "200 K": 0.652, "250 K": 0.722, "300 K": 0.772, "400 K": 0.834, "500 K": 0.868, "600 K": 0.888}}, "dielectric_response": {"method": "Perturbation theory in r²SCAN+rVV10 by our DFT code, on a shifted 2×2×2 mesh, with the ions' part from the harmonic modes at Γ. One soft mode can dominate that part in a cell.", "known_error": "These weren't themselves checked against measurements. In 356 oxide cells both constants were a median 2% above those of a method in VASP, whose static constant erred by about 25% against measured oxides. That one was 1.6 to 1.8 times too high for five of nine films with much La or Zr, and only 0.4 to 0.6 of the four highest measured constants, those of Nb₂O₅, SrTa₂O₆, LaLuO₃ and a bismuth borate.", "electronic_dielectric_constant": 4.04, "static_dielectric_constant": 15.6, "mean_born_charges_e": {"O": -2.03, "Si": 3.47, "Sn": 4.12, "Zn": 2.33}}, "run_times": ["r²SCAN+rVV10 relaxation, perturbation theory with a field and Allen–Feldman sums in our DFT code (99 atoms): 598 s on 16 vCPUs (AMD EPYC)."]}